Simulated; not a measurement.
{"series": "A film of a polar (Pca2₁) fluorite-type crystal (001), 8 cation planes thick, at the polar bulk's lattice, between Ta-ended TaC(111) electrodes", "what_changes": "the film", "about": "These values are gathered from the members' own records, and the series may have further members that aren't given here. A pair of members is compared in the methods that have both. The methods disagree on it if two put it in opposite orders, each by more than any stated margin, and it's otherwise too close to tell if one is within that margin. Signs are counted likewise. A percentage is null where the mean size is within the margin. Agreement between methods doesn't show that they're right.", "quantities": [{"quantity": "the electron barrier at the top electrode, with the polarisation pointing towards it, with HSE06's band edges, in eV", "methods_and_checks": ["Each is a shorted, periodic stack at 0 K, relaxed in r²SCAN+rVV10 in VASP from one domain, with interfaces that the learned potential PET-MAD proposed. The other methods are single points on that structure. The electrodes are strained onto the film, by amounts and in cells that can differ between members. An alloy is one ordered arrangement. A stack with an electrode of pure Fe, Co or Ni has collinear spin, and any other has no spin, even if it's magnetic. A barrier is the distance from the Fermi level to the film's band edge, extrapolated to its outermost cations along the straight line of the electrostatic potential at its middle's atoms, whose slope is the field. In a polar (001) fluorite that line is fitted with a tail from each face, which falls to 31% a plane, so its field is the one that the middle would have without the faces' distortions. The values with HSE06's edges are r²SCAN+rVV10's, moved by HSE06's shift of the edge in the film's bulk, so for one bulk their changes are r²SCAN+rVV10's own. These ideal interfaces miss our marks against measured ones, which are rough, oxidised and full of defects. Our 52 barriers with HSE06's edges are a mean of 0.6 eV (28%) off, counting three that we couldn't calculate as wholly wrong, and their changes between electrodes 0.47 eV (94%), with 71% of signs right. In GaN the Fermi level always came out too near the valence band, by up to 1.2 eV. In our own tests, HSE06 in the whole stack differed from its edges alone by a mean of 0.15 eV, and by up to 0.7 (25%). An electrode twice as thick moved two stacks' barriers by up to 0.07 eV (3%), and Quantum ESPRESSO matched VASP's PBEsol barriers to a mean of 0.01 eV (under 1%). Faces of nearly the same energy can have very different barriers, and the search can miss a lower one. Between HfO₂, Hf₀.₅Zr₀.₅O₂ and ZrO₂ on one electrode, beyond the usual shift between those films, 30% of the barriers differed by over 0.25 eV (14% of their mean), and the worst by 2.5 eV, which can reverse the change on switching. So such a difference may come from the face that was found, and not from the film or electrode."], "members": [{"member": "HfO₂", "note": "Its cell has 79 Å², with an electrode strained by up to 5%.", "HSE06's edges on r²SCAN+rVV10's line-up": 2.56}, {"member": "Hf₀.₅Zr₀.₅O₂", "note": "Its cell has 79 Å², with an electrode strained by up to 4%.", "HSE06's edges on r²SCAN+rVV10's line-up": 2.21}, {"member": "ZrO₂", "note": "Its cell has 80 Å², with an electrode strained by up to 4%.", "HSE06's edges on r²SCAN+rVV10's line-up": 2.05}]}, {"quantity": "the electron barrier at the top electrode, with the polarisation pointing towards it, in eV", "methods_and_checks": ["Each is a shorted, periodic stack at 0 K, relaxed in r²SCAN+rVV10 in VASP from one domain, with interfaces that the learned potential PET-MAD proposed. The other methods are single points on that structure. The electrodes are strained onto the film, by amounts and in cells that can differ between members. An alloy is one ordered arrangement. A stack with an electrode of pure Fe, Co or Ni has collinear spin, and any other has no spin, even if it's magnetic. A barrier is the distance from the Fermi level to the film's band edge, extrapolated to its outermost cations along the straight line of the electrostatic potential at its middle's atoms, whose slope is the field. In a polar (001) fluorite that line is fitted with a tail from each face, which falls to 31% a plane, so its field is the one that the middle would have without the faces' distortions. These ideal interfaces miss our marks against measured ones, which are rough, oxidised and full of defects. Our 52 barriers with HSE06's edges are a mean of 0.6 eV (28%) off, counting three that we couldn't calculate as wholly wrong, and their changes between electrodes 0.47 eV (94%), with 71% of signs right. In GaN the Fermi level always came out too near the valence band, by up to 1.2 eV. In our own tests, HSE06 in the whole stack differed from its edges alone by a mean of 0.15 eV, and by up to 0.7 (25%). An electrode twice as thick moved two stacks' barriers by up to 0.07 eV (3%), and Quantum ESPRESSO matched VASP's PBEsol barriers to a mean of 0.01 eV (under 1%). Faces of nearly the same energy can have very different barriers, and the search can miss a lower one. Between HfO₂, Hf₀.₅Zr₀.₅O₂ and ZrO₂ on one electrode, beyond the usual shift between those films, 30% of the barriers differed by over 0.25 eV (14% of their mean), and the worst by 2.5 eV, which can reverse the change on switching. So such a difference may come from the face that was found, and not from the film or electrode."], "members": [{"member": "HfO₂", "note": "Its cell has 79 Å², with an electrode strained by up to 5%.", "r²SCAN+rVV10": 2.14, "PBEsol": 1.86, "LDA": 1.8, "RPBE": 2.01, "TASK": 2.6}, {"member": "Hf₀.₅Zr₀.₅O₂", "note": "Its cell has 79 Å², with an electrode strained by up to 4%.", "r²SCAN+rVV10": 1.79, "PBEsol": 1.54, "LDA": 1.5, "RPBE": 1.62, "TASK": 2.11}, {"member": "ZrO₂", "note": "Its cell has 80 Å², with an electrode strained by up to 4%.", "r²SCAN+rVV10": 1.64, "PBEsol": 1.42, "LDA": 1.37, "RPBE": 1.48, "TASK": 1.94}], "agreement": {"margin": 0.05, "all methods": {"on_each_member's_sign": {"agree": 3, "disagree": 0}, "on_each_pair's_order": {"agree": 3, "disagree": 0}}, "PBEsol against r²SCAN+rVV10": {"on_each_member's_sign": {"agree": 3, "disagree": 0}, "on_each_pair's_order": {"agree": 3, "disagree": 0}, "mean_difference": -0.25, "mean_absolute_difference_as_percent_of_the_mean_size": 13.5, "mean_absolute_difference_in_changes_between_members_as_percent_of_their_mean_size": 12.0}, "LDA against r²SCAN+rVV10": {"on_each_member's_sign": {"agree": 3, "disagree": 0}, "on_each_pair's_order": {"agree": 3, "disagree": 0}, "mean_difference": -0.3, "mean_absolute_difference_as_percent_of_the_mean_size": 16.2, "mean_absolute_difference_in_changes_between_members_as_percent_of_their_mean_size": 14.0}, "RPBE against r²SCAN+rVV10": {"on_each_member's_sign": {"agree": 3, "disagree": 0}, "on_each_pair's_order": {"agree": 3, "disagree": 0}, "mean_difference": -0.153, "mean_absolute_difference_as_percent_of_the_mean_size": 8.3, "mean_absolute_difference_in_changes_between_members_as_percent_of_their_mean_size": 8.0}, "TASK against r²SCAN+rVV10": {"on_each_member's_sign": {"agree": 3, "disagree": 0}, "on_each_pair's_order": {"agree": 3, "disagree": 0}, "mean_difference": 0.36, "mean_absolute_difference_as_percent_of_the_mean_size": 19.4, "mean_absolute_difference_in_changes_between_members_as_percent_of_their_mean_size": 32.0}}}, {"quantity": "the electron barrier at the top electrode, with the polarisation pointing away from it, with HSE06's band edges, in eV", "methods_and_checks": ["Each is a shorted, periodic stack at 0 K, relaxed in r²SCAN+rVV10 in VASP from one domain, with interfaces that the learned potential PET-MAD proposed. The other methods are single points on that structure. The electrodes are strained onto the film, by amounts and in cells that can differ between members. An alloy is one ordered arrangement. A stack with an electrode of pure Fe, Co or Ni has collinear spin, and any other has no spin, even if it's magnetic. A barrier is the distance from the Fermi level to the film's band edge, extrapolated to its outermost cations along the straight line of the electrostatic potential at its middle's atoms, whose slope is the field. In a polar (001) fluorite that line is fitted with a tail from each face, which falls to 31% a plane, so its field is the one that the middle would have without the faces' distortions. The values with HSE06's edges are r²SCAN+rVV10's, moved by HSE06's shift of the edge in the film's bulk, so for one bulk their changes are r²SCAN+rVV10's own. These ideal interfaces miss our marks against measured ones, which are rough, oxidised and full of defects. Our 52 barriers with HSE06's edges are a mean of 0.6 eV (28%) off, counting three that we couldn't calculate as wholly wrong, and their changes between electrodes 0.47 eV (94%), with 71% of signs right. In GaN the Fermi level always came out too near the valence band, by up to 1.2 eV. In our own tests, HSE06 in the whole stack differed from its edges alone by a mean of 0.15 eV, and by up to 0.7 (25%). An electrode twice as thick moved two stacks' barriers by up to 0.07 eV (3%), and Quantum ESPRESSO matched VASP's PBEsol barriers to a mean of 0.01 eV (under 1%). Faces of nearly the same energy can have very different barriers, and the search can miss a lower one. Between HfO₂, Hf₀.₅Zr₀.₅O₂ and ZrO₂ on one electrode, beyond the usual shift between those films, 30% of the barriers differed by over 0.25 eV (14% of their mean), and the worst by 2.5 eV, which can reverse the change on switching. So such a difference may come from the face that was found, and not from the film or electrode."], "members": [{"member": "HfO₂", "note": "Its cell has 79 Å², with an electrode strained by up to 5%.", "HSE06's edges on r²SCAN+rVV10's line-up": 1.74}, {"member": "Hf₀.₅Zr₀.₅O₂", "note": "Its cell has 79 Å², with an electrode strained by up to 4%.", "HSE06's edges on r²SCAN+rVV10's line-up": 1.45}, {"member": "ZrO₂", "note": "Its cell has 80 Å², with an electrode strained by up to 4%.", "HSE06's edges on r²SCAN+rVV10's line-up": 1.28}]}, {"quantity": "the electron barrier at the top electrode, with the polarisation pointing away from it, in eV", "methods_and_checks": ["Each is a shorted, periodic stack at 0 K, relaxed in r²SCAN+rVV10 in VASP from one domain, with interfaces that the learned potential PET-MAD proposed. The other methods are single points on that structure. The electrodes are strained onto the film, by amounts and in cells that can differ between members. An alloy is one ordered arrangement. A stack with an electrode of pure Fe, Co or Ni has collinear spin, and any other has no spin, even if it's magnetic. A barrier is the distance from the Fermi level to the film's band edge, extrapolated to its outermost cations along the straight line of the electrostatic potential at its middle's atoms, whose slope is the field. In a polar (001) fluorite that line is fitted with a tail from each face, which falls to 31% a plane, so its field is the one that the middle would have without the faces' distortions. These ideal interfaces miss our marks against measured ones, which are rough, oxidised and full of defects. Our 52 barriers with HSE06's edges are a mean of 0.6 eV (28%) off, counting three that we couldn't calculate as wholly wrong, and their changes between electrodes 0.47 eV (94%), with 71% of signs right. In GaN the Fermi level always came out too near the valence band, by up to 1.2 eV. In our own tests, HSE06 in the whole stack differed from its edges alone by a mean of 0.15 eV, and by up to 0.7 (25%). An electrode twice as thick moved two stacks' barriers by up to 0.07 eV (3%), and Quantum ESPRESSO matched VASP's PBEsol barriers to a mean of 0.01 eV (under 1%). Faces of nearly the same energy can have very different barriers, and the search can miss a lower one. Between HfO₂, Hf₀.₅Zr₀.₅O₂ and ZrO₂ on one electrode, beyond the usual shift between those films, 30% of the barriers differed by over 0.25 eV (14% of their mean), and the worst by 2.5 eV, which can reverse the change on switching. So such a difference may come from the face that was found, and not from the film or electrode."], "members": [{"member": "HfO₂", "note": "Its cell has 79 Å², with an electrode strained by up to 5%.", "r²SCAN+rVV10": 1.31, "PBEsol": 1.09, "LDA": 1.02, "RPBE": 1.21, "TASK": 1.75}, {"member": "Hf₀.₅Zr₀.₅O₂", "note": "Its cell has 79 Å², with an electrode strained by up to 4%.", "r²SCAN+rVV10": 1.03, "PBEsol": 0.84, "LDA": 0.79, "RPBE": 0.88, "TASK": 1.3}, {"member": "ZrO₂", "note": "Its cell has 80 Å², with an electrode strained by up to 4%.", "r²SCAN+rVV10": 0.87, "PBEsol": 0.69, "LDA": 0.65, "RPBE": 0.72, "TASK": 1.1}], "agreement": {"margin": 0.05, "all methods": {"on_each_member's_sign": {"agree": 3, "disagree": 0}, "on_each_pair's_order": {"agree": 3, "disagree": 0}}, "PBEsol against r²SCAN+rVV10": {"on_each_member's_sign": {"agree": 3, "disagree": 0}, "on_each_pair's_order": {"agree": 3, "disagree": 0}, "mean_difference": -0.197, "mean_absolute_difference_as_percent_of_the_mean_size": 18.4, "mean_absolute_difference_in_changes_between_members_as_percent_of_their_mean_size": 9.1}, "LDA against r²SCAN+rVV10": {"on_each_member's_sign": {"agree": 3, "disagree": 0}, "on_each_pair's_order": {"agree": 3, "disagree": 0}, "mean_difference": -0.25, "mean_absolute_difference_as_percent_of_the_mean_size": 23.4, "mean_absolute_difference_in_changes_between_members_as_percent_of_their_mean_size": 15.9}, "RPBE against r²SCAN+rVV10": {"on_each_member's_sign": {"agree": 3, "disagree": 0}, "on_each_pair's_order": {"agree": 3, "disagree": 0}, "mean_difference": -0.133, "mean_absolute_difference_as_percent_of_the_mean_size": 12.5, "mean_absolute_difference_in_changes_between_members_as_percent_of_their_mean_size": 11.4}, "TASK against r²SCAN+rVV10": {"on_each_member's_sign": {"agree": 3, "disagree": 0}, "on_each_pair's_order": {"agree": 3, "disagree": 0}, "mean_difference": 0.313, "mean_absolute_difference_as_percent_of_the_mean_size": 29.3, "mean_absolute_difference_in_changes_between_members_as_percent_of_their_mean_size": 47.7}}}, {"quantity": "the upward polarisation in the film's middle, as a share of the bulk's at the same strain, after relaxing from the upward state", "methods_and_checks": ["Each is a shorted, periodic stack at 0 K, relaxed in r²SCAN+rVV10 in VASP from one domain, with interfaces that the learned potential PET-MAD proposed. The other methods are single points on that structure. The electrodes are strained onto the film, by amounts and in cells that can differ between members. An alloy is one ordered arrangement. A stack with an electrode of pure Fe, Co or Ni has collinear spin, and any other has no spin, even if it's magnetic. The barriers' changes on switching also miss our mark. Eight are a mean of 0.7 eV (130%) from measured ones, which is worse than guessing no change. SrRuO₃'s screening length on BaTiO₃ is 2.1 and 3.4 times two measured ones. An electrode twice as thick moved two stacks' changes by 0.05 eV (14 and 10%). Faces of nearly the same energy can have very different barriers, and the search can miss a lower one. Between HfO₂, Hf₀.₅Zr₀.₅O₂ and ZrO₂ on one electrode, beyond the usual shift between those films, 30% of the barriers differed by over 0.25 eV (14% of their mean), and the worst by 2.5 eV, which can reverse the change on switching. So such a difference may come from the face that was found, and not from the film or electrode."], "members": [{"member": "HfO₂", "note": "Its cell has 79 Å², with an electrode strained by up to 5%.", "r²SCAN+rVV10": 1.1}, {"member": "Hf₀.₅Zr₀.₅O₂", "note": "Its cell has 79 Å², with an electrode strained by up to 4%.", "r²SCAN+rVV10": 1.11}, {"member": "ZrO₂", "note": "Its cell has 80 Å², with an electrode strained by up to 4%.", "r²SCAN+rVV10": 1.13}]}, {"quantity": "the top electrode's electron barrier with the polarisation pointing away from it, less that with it pointing towards it, in eV", "methods_and_checks": ["Each is a shorted, periodic stack at 0 K, relaxed in r²SCAN+rVV10 in VASP from one domain, with interfaces that the learned potential PET-MAD proposed. The other methods are single points on that structure. The electrodes are strained onto the film, by amounts and in cells that can differ between members. An alloy is one ordered arrangement. A stack with an electrode of pure Fe, Co or Ni has collinear spin, and any other has no spin, even if it's magnetic. A barrier is the distance from the Fermi level to the film's band edge, extrapolated to its outermost cations along the straight line of the electrostatic potential at its middle's atoms, whose slope is the field. In a polar (001) fluorite that line is fitted with a tail from each face, which falls to 31% a plane, so its field is the one that the middle would have without the faces' distortions. A cubic electrode on a perovskite starts from one registry in both polarities, and otherwise each polarity has its own lowest interfaces. A change in their bonding can outweigh the imperfect screening, and reverse the sign. The barriers' changes on switching also miss our mark. Eight are a mean of 0.7 eV (130%) from measured ones, which is worse than guessing no change. SrRuO₃'s screening length on BaTiO₃ is 2.1 and 3.4 times two measured ones. An electrode twice as thick moved two stacks' changes by 0.05 eV (14 and 10%). Faces of nearly the same energy can have very different barriers, and the search can miss a lower one. Between HfO₂, Hf₀.₅Zr₀.₅O₂ and ZrO₂ on one electrode, beyond the usual shift between those films, 30% of the barriers differed by over 0.25 eV (14% of their mean), and the worst by 2.5 eV, which can reverse the change on switching. So such a difference may come from the face that was found, and not from the film or electrode."], "members": [{"member": "HfO₂", "note": "Its cell has 79 Å², with an electrode strained by up to 5%.", "r²SCAN+rVV10": -0.83, "PBEsol": -0.77, "LDA": -0.78, "RPBE": -0.8, "TASK": -0.85}, {"member": "Hf₀.₅Zr₀.₅O₂", "note": "Its cell has 79 Å², with an electrode strained by up to 4%.", "r²SCAN+rVV10": -0.76, "PBEsol": -0.71, "LDA": -0.71, "RPBE": -0.74, "TASK": -0.81}, {"member": "ZrO₂", "note": "Its cell has 80 Å², with an electrode strained by up to 4%.", "r²SCAN+rVV10": -0.77, "PBEsol": -0.73, "LDA": -0.72, "RPBE": -0.76, "TASK": -0.83}], "agreement": {"margin": 0.05, "all methods": {"on_each_member's_sign": {"agree": 3, "disagree": 0}, "on_each_pair's_order": {"agree": 0, "disagree": 0, "too_close_to_tell": 3}}, "PBEsol against r²SCAN+rVV10": {"on_each_member's_sign": {"agree": 3, "disagree": 0}, "on_each_pair's_order": {"agree": 1, "disagree": 0, "too_close_to_tell": 2}, "mean_difference": 0.05, "mean_absolute_difference_as_percent_of_the_mean_size": 6.4, "mean_absolute_difference_in_changes_between_members_as_percent_of_their_mean_size": null}, "LDA against r²SCAN+rVV10": {"on_each_member's_sign": {"agree": 3, "disagree": 0}, "on_each_pair's_order": {"agree": 2, "disagree": 0, "too_close_to_tell": 1}, "mean_difference": 0.05, "mean_absolute_difference_as_percent_of_the_mean_size": 6.4, "mean_absolute_difference_in_changes_between_members_as_percent_of_their_mean_size": null}, "RPBE against r²SCAN+rVV10": {"on_each_member's_sign": {"agree": 3, "disagree": 0}, "on_each_pair's_order": {"agree": 1, "disagree": 0, "too_close_to_tell": 2}, "mean_difference": 0.02, "mean_absolute_difference_as_percent_of_the_mean_size": 2.5, "mean_absolute_difference_in_changes_between_members_as_percent_of_their_mean_size": null}, "TASK against r²SCAN+rVV10": {"on_each_member's_sign": {"agree": 3, "disagree": 0}, "on_each_pair's_order": {"agree": 0, "disagree": 0, "too_close_to_tell": 3}, "mean_difference": -0.0433, "mean_absolute_difference_as_percent_of_the_mean_size": 5.5, "mean_absolute_difference_in_changes_between_members_as_percent_of_their_mean_size": null}}}, {"quantity": "the top electrode's effective screening length, in Å", "methods_and_checks": ["Each is a shorted, periodic stack at 0 K, relaxed in r²SCAN+rVV10 in VASP from one domain, with interfaces that the learned potential PET-MAD proposed. The other methods are single points on that structure. The electrodes are strained onto the film, by amounts and in cells that can differ between members. An alloy is one ordered arrangement. A stack with an electrode of pure Fe, Co or Ni has collinear spin, and any other has no spin, even if it's magnetic. A barrier is the distance from the Fermi level to the film's band edge, extrapolated to its outermost cations along the straight line of the electrostatic potential at its middle's atoms, whose slope is the field. In a polar (001) fluorite that line is fitted with a tail from each face, which falls to 31% a plane, so its field is the one that the middle would have without the faces' distortions. The effective screening length is ε₀ times the barrier's change on switching, over the displacement field's. A cubic electrode on a perovskite starts from one registry in both polarities, and otherwise each polarity has its own lowest interfaces. A change in their bonding can outweigh the imperfect screening, and reverse the sign. The barriers' changes on switching also miss our mark. Eight are a mean of 0.7 eV (130%) from measured ones, which is worse than guessing no change. SrRuO₃'s screening length on BaTiO₃ is 2.1 and 3.4 times two measured ones. An electrode twice as thick moved two stacks' changes by 0.05 eV (14 and 10%). Faces of nearly the same energy can have very different barriers, and the search can miss a lower one. Between HfO₂, Hf₀.₅Zr₀.₅O₂ and ZrO₂ on one electrode, beyond the usual shift between those films, 30% of the barriers differed by over 0.25 eV (14% of their mean), and the worst by 2.5 eV, which can reverse the change on switching. So such a difference may come from the face that was found, and not from the film or electrode."], "members": [{"member": "HfO₂", "note": "Its cell has 79 Å², with an electrode strained by up to 5%.", "r²SCAN+rVV10": -0.059}, {"member": "Hf₀.₅Zr₀.₅O₂", "note": "Its cell has 79 Å², with an electrode strained by up to 4%.", "r²SCAN+rVV10": -0.054}, {"member": "ZrO₂", "note": "Its cell has 80 Å², with an electrode strained by up to 4%.", "r²SCAN+rVV10": -0.054}]}, {"quantity": "the field along the polarisation, in MV/cm", "methods_and_checks": ["Each is a shorted, periodic stack at 0 K, relaxed in r²SCAN+rVV10 in VASP from one domain, with interfaces that the learned potential PET-MAD proposed. The other methods are single points on that structure. The electrodes are strained onto the film, by amounts and in cells that can differ between members. An alloy is one ordered arrangement. A stack with an electrode of pure Fe, Co or Ni has collinear spin, and any other has no spin, even if it's magnetic. A barrier is the distance from the Fermi level to the film's band edge, extrapolated to its outermost cations along the straight line of the electrostatic potential at its middle's atoms, whose slope is the field. In a polar (001) fluorite that line is fitted with a tail from each face, which falls to 31% a plane, so its field is the one that the middle would have without the faces' distortions. A cubic electrode on a perovskite starts from one registry in both polarities, and otherwise each polarity has its own lowest interfaces. A change in their bonding can outweigh the imperfect screening, and reverse the sign. The barriers' changes on switching also miss our mark. Eight are a mean of 0.7 eV (130%) from measured ones, which is worse than guessing no change. SrRuO₃'s screening length on BaTiO₃ is 2.1 and 3.4 times two measured ones. An electrode twice as thick moved two stacks' changes by 0.05 eV (14 and 10%). Faces of nearly the same energy can have very different barriers, and the search can miss a lower one. Between HfO₂, Hf₀.₅Zr₀.₅O₂ and ZrO₂ on one electrode, beyond the usual shift between those films, 30% of the barriers differed by over 0.25 eV (14% of their mean), and the worst by 2.5 eV, which can reverse the change on switching. So such a difference may come from the face that was found, and not from the film or electrode."], "members": [{"member": "HfO₂", "note": "Its cell has 79 Å², with an electrode strained by up to 5%.", "r²SCAN+rVV10": 4.71, "PBEsol": 4.41, "LDA": 4.44, "RPBE": 4.58, "TASK": 4.87}, {"member": "Hf₀.₅Zr₀.₅O₂", "note": "Its cell has 79 Å², with an electrode strained by up to 4%.", "r²SCAN+rVV10": 4.33, "PBEsol": 4.03, "LDA": 4.06, "RPBE": 4.22, "TASK": 4.6}, {"member": "ZrO₂", "note": "Its cell has 80 Å², with an electrode strained by up to 4%.", "r²SCAN+rVV10": 4.36, "PBEsol": 4.13, "LDA": 4.08, "RPBE": 4.3, "TASK": 4.72}], "agreement": {"margin": 0.3, "all methods": {"on_each_member's_sign": {"agree": 3, "disagree": 0}, "on_each_pair's_order": {"agree": 0, "disagree": 0, "too_close_to_tell": 3}}, "PBEsol against r²SCAN+rVV10": {"on_each_member's_sign": {"agree": 3, "disagree": 0}, "on_each_pair's_order": {"agree": 1, "disagree": 0, "too_close_to_tell": 2}, "mean_difference": -0.277, "mean_absolute_difference_as_percent_of_the_mean_size": 6.2, "mean_absolute_difference_in_changes_between_members_as_percent_of_their_mean_size": null}, "LDA against r²SCAN+rVV10": {"on_each_member's_sign": {"agree": 3, "disagree": 0}, "on_each_pair's_order": {"agree": 2, "disagree": 0, "too_close_to_tell": 1}, "mean_difference": -0.273, "mean_absolute_difference_as_percent_of_the_mean_size": 6.1, "mean_absolute_difference_in_changes_between_members_as_percent_of_their_mean_size": null}, "RPBE against r²SCAN+rVV10": {"on_each_member's_sign": {"agree": 3, "disagree": 0}, "on_each_pair's_order": {"agree": 1, "disagree": 0, "too_close_to_tell": 2}, "mean_difference": -0.1, "mean_absolute_difference_as_percent_of_the_mean_size": 2.2, "mean_absolute_difference_in_changes_between_members_as_percent_of_their_mean_size": null}, "TASK against r²SCAN+rVV10": {"on_each_member's_sign": {"agree": 3, "disagree": 0}, "on_each_pair's_order": {"agree": 0, "disagree": 0, "too_close_to_tell": 3}, "mean_difference": 0.263, "mean_absolute_difference_as_percent_of_the_mean_size": 5.9, "mean_absolute_difference_in_changes_between_members_as_percent_of_their_mean_size": null}}}]}